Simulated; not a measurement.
{"formula": "YNbB3", "space_group": "P2_1/m", "property": "optical response and colour of a metal", "method": {"name": "r²SCAN", "program": "dft", "known_error": "In our tests on 21 metals, its reflectance near 633 nm missed the measured one by 4 percentage points in the median, but by 19 to 28 in copper, TiN and AuAl₂, and in an earlier test by 38 in VN."}, "notes": ["The spectrum is that of independent particles, without local fields or spin–orbit coupling. The free electrons' damping isn't calculated, but taken as 0.1 eV. The transitions between bands are smeared by 0.1 eV, and their lifetimes, which would smooth peaks and dips, are left out.", "A reflectance is a flat surface's at normal incidence, and the colour is that of its mirror reflection in daylight. They and ε are means over polarisations. The film is free-standing and has that mean ε, and the sunlight is AM1.5G. The sphere is far smaller than the wavelength, and a value for a range is a mean over photon energy.", "The lowest plasmon is taken as the first energy at which ε₁ rises through zero with an ε₂ under 2, or under 5 if that zero is sharp. The strongest peak of energy loss can lie far higher. Over 8 eV ε₁ often grazes zero, so the plasmon can be many eV wide, and another zero could have counted. Its energy hasn't been tested against measurement."], "structure": {"cell": {"a": 5.545, "b": 3.163, "c": 7.077, "beta": 100.41}, "sites": [["Y", "2e", 0.185, 0.25, 0.2156], ["Nb", "2e", 0.3052, 0.25, 0.722], ["B", "2e", 0.5686, 0.25, 0.0261], ["B", "2e", 0.5852, 0.25, 0.5066], ["B", "2e", 0.9186, 0.25, 0.5055]], "relaxed_in": "r²SCAN", "starting_structure": "a guess, made by putting other elements into another crystal's structure, and relaxing or resizing it with learned potentials"}, "values": {"unscreened_plasma_energy_of_free_electrons_eV": 3.23, "least_unscreened_plasma_energy_over_polarisations_eV": 2.17, "polarisation_of_plasmon_and_onset": "in the direction in which the crystal conducts best", "lowest_plasmon_eV": 19.31, "interband_onset_eV": null, "reflectance_percent": {"450 nm": 43, "550 nm": 51, "633 nm": 53, "650 nm": 53}, "permittivity_at_633_nm": {"ε1": 1.6, "ε2": 20}, "interband_ε2": {"0.5 eV": 37, "0.75 eV": 34, "1 eV": 31, "1.25 eV": 26, "1.5 eV": 24, "2 eV": 20, "3 eV": 12, "5 eV": 8.2}, "colour_CIELAB": {"L*": 76, "a*": -1, "b*": 7, "C*": 7}, "sunlight_absorbed_by_an_opaque_piece_percent": 47, "daylight_through_a_10_nm_film_percent": 26, "width_of_hyperbolic_range_eV": 0.0, "absorption_of_a_small_sphere_in_water_um2_per_um3": {"400 to 700 nm": 16, "700 to 1350 nm": 5.0}, "mean_interband_ε2_from_800_to_2500_nm": 30}, "ground_state": {"method": "r²SCAN", "program": "dft", "energy_above_hull_meV_per_atom": 7, "magnetic_order": "none"}, "notes_on_the_results": {"notes": ["The free electrons' plasma energy is 3.23 eV (4.0 along b, 3.2 along a and 2.2 perpendicular to the ab plane). The plasmon is given for light polarised in the direction in which the crystal conducts best. That polarisation's ε₁ first rises through zero at 0.84 eV, but with an ε₂ of 28 that is too damped to count as a plasmon. The lowest zero that is sharp, or has little loss, is the plasmon at 19.31 eV.", "For light polarised in the direction in which the crystal conducts best, the ε₂ of the transitions between bands is already over 1 at 0.3 eV, the lowest energy that is looked at, so no onset is given. A clear window, in which it stays under 1 just above the plasmon, is looked for only where the plasmon lies under 5 eV.", "At 633 nm, depending on the polarisation, the reflectance runs from 51 to 54%, a contrast of 3 points.", "The absorption of a small sphere of it in water has no strong, clear peak between 0.5 and 5 eV, but rises to 51 μm² per μm³ by 5 eV. The sphere's plasmon needs ε₁ near −3.5 and a small ε₂.", "From 6.67 eV to 7.89 eV, ε₁ is negative for one polarisation and positive for another, and that is the widest of several such stretches. But to count as hyperbolic it has to be larger in size than ε₂ in both, and no such range is 0.05 eV wide. Within that stretch it comes nearest at 7.12 eV, where ε is −0.81 + 7.4i along b and 1.0 + 8.0i perpendicular to the bc plane."]}, "run_times": {"this_property": ["r²SCAN single point with independent-particle optics (10 atoms, 480 k-points, 120-point k-mesh for the optics, 94 bands, k·p interpolation between the k-points): 75 s on 4 vCPUs (AMD EPYC)."]}}